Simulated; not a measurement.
{"formula": "CrSb2O2Se3", "space_group": "I4/mmm", "property": "band gap", "method": {"name": "HSE06, without phonons or spin–orbit coupling", "program": "dft", "known_error": "In our tests HSE06 left no gap in two magnets that are measured to have one of about 1 eV or more."}, "notes": ["The calculation keeps the crystal's symmetry, so it could miss a gap that needs orbitals or charges to order, or atoms to pair.", "The remaining notes are on the crystal's structure and ground state.", "Without a U, r²SCAN can turn an insulating sulfide or selenide with moments into a metal, as r²SCAN did GaV₄S₈ in our tests, though most such metals had no gap in HSE06 either.", "r²SCAN can give a metal moments that are too large, or that the real one lacks, and can choose the wrong order."], "caution": "The crystal's structure or ground state is in some doubt; see the notes after the results.", "values": {"band_gap_eV": 0.0}, "structure": {"cell": {"a": 3.708, "c": 20.84}, "sites": [["Cr", "2a", 0, 0, 0], ["Sb", "4e", 0, 0, 0.3113], ["O", "4d", 0, 0.5, 0.25], ["Se", "2b", 0, 0, 0.5], ["Se", "4e", 0, 0, 0.1193]], "relaxed_in": "r²SCAN", "starting_structure": "a calculated one, made by putting other elements into a structure from the Materials Project or the Crystallography Open Database and relaxing it with the learned potential PET-OMat"}, "ground_state": {"method": "r²SCAN", "program": "dft", "energy_above_hull_meV_per_atom": 373, "band_gap_eV": 0.0, "band_gap_with_spin_orbit_eV": 0.0, "magnetic_order": "antiferromagnetic"}, "notes_on_the_results": {"notes": ["The remaining notes are on the crystal's structure and ground state.", "In its magnetic order, a distortion strains the crystal by up to 0.4% and shifts atoms by up to 0.03 Å, which is averaged out in the structure that is given."]}, "run_times": {"this_property": ["HSE06 single point with band energies, 2 runs (32 atoms, 16 k-points, bands at 9 k-points, spin-polarised): 1.7 to 1.8 min each on 32 vCPUs (AMD EPYC).", "PBEsol+U single point, 2 runs (32 atoms, 9 k-points, spin-polarised): 18 to 21 s each on 4 vCPUs (AMD EPYC).", "PBEsol+U search for the lowest filling of the orbitals (32 atoms, 9 k-points, spin-polarised, light settings): 31 s on 4 vCPUs (AMD EPYC).", "Together these used 1.9 vCPU-hours."]}}